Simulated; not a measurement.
{"formula": "AgZn15", "space_group": "P-6m2", "property": "relaxed structure and formation energy", "method": {"name": "r²SCAN", "program": "dft", "known_error": "On alloys and other crystals with few anions or none in our tests, it missed measured formation enthalpies by 0.05 eV per atom and volumes by 1.5% on average. Its competing phases and elements may have used any of our builds. Put on one zero, their energies agreed within 0.13 meV per atom in nine of ten, but about one magnetic run in fifty ended in another state."}, "notes": ["The hull is built from a list of measured and predicted phases of these elements, in the same method. Most of those were relaxed by a learned potential and then loosely by DFT, which in a few left the potential's cell as it was.", "In our tests the cohesive energies of 22 transition metals missed by 0.4 eV per atom on average, and a compound carries its elements' errors in proportion.", "The states at the Fermi level are averaged over about 0.1 eV.", "A label such as Zn1 counts that element's sites, in the structure's order.", "The formation energy is relative to fcc Ag and hcp Zn.", "Our list of phases has no other structure of this formula, so none was compared."], "values": {"formation_energy_eV_per_atom": -0.007, "energy_above_hull_meV_per_atom": 5, "cohesive_energy_eV_per_atom": 1.57, "band_gap_eV": 0.0, "states_at_fermi_level_per_eV_per_atom": 0.17, "unenhanced_sommerfeld_coefficient_mJ_per_K2_per_mol_of_atoms": 0.39, "density_g_per_cm3": 7.93, "volume_Å3_per_atom": 14.25, "magnetic_order": "none", "dimensions_of_bonding": 3, "is_polar": false, "nearest_neighbours_Å": {"Zn–Zn": 2.7, "Ag–Zn": 2.72}, "neighbours": {"Ag": "12 Zn (6 at 2.72 and 6 at 2.75 Å) [anticuboctahedron]", "Zn1": "12 Zn (6 at 2.71 and 6 at 2.72 Å) [anticuboctahedron]", "Zn2": "12 Zn (9 at 2.72 and 3 at 2.73 Å) [anticuboctahedron]", "Zn3": "10 Zn (4 at 2.72, 2 at 2.73 and 4 at 2.74 Å) and 2 Ag at 2.72 Å [anticuboctahedron]", "Zn4": "12 Zn at 2.70 to 2.73 Å [anticuboctahedron]", "Zn5": "11 Zn at 2.70 to 2.74 Å and 1 Ag at 2.75 Å [anticuboctahedron]"}, "lowest_mixture_of_other_formulas": [{"formula": "Zn", "share_of_atoms": 0.625}, {"formula": "AgZn5", "space_group": "P-62m", "share_of_atoms": 0.375, "formation_energy_eV_per_atom": -0.032, "structure_is_from": "OQMD"}], "energy_above_that_mixture_meV_per_atom": 5}, "structure": {"cell": {"a": 5.44, "c": 8.899}, "sites": [["Ag", "1a", 0, 0, 0], ["Zn", "1b", 0, 0, 0.5], ["Zn", "2h", "1/3", "2/3", 0.2506], ["Zn", "3j", 0.5001, 0.4999, 0], ["Zn", "3k", 0.4993, 0.5007, 0.5], ["Zn", "6n", 0.8318, 0.1682, 0.2532]], "relaxed_in": "r²SCAN", "before_relaxation": {"source": "a calculated one from the Alexandria database", "space_group": "P-6m2", "cell": {"a": 5.417, "c": 9.524}, "sites": [["Ag", "1a", 0, 0, 0], ["Zn", "1b", 0, 0, 0.5], ["Zn", "2h", "1/3", "2/3", 0.2512], ["Zn", "3j", 0.4999, 0.5001, 0], ["Zn", "3k", 0.4999, 0.5001, 0.5], ["Zn", "6n", 0.8324, 0.1676, 0.2513]]}}, "notes_on_the_results": {"notes": ["DFT reaches this structure both by itself and after a learned potential has taken the relaxation's first steps. No distortion of lower symmetry was looked for, except any that an order of spins or orbitals brings, so the crystal may be unstable against one.", "No lower state came from starting with parallel spins."]}, "run_times": {"relaxation_and_ground_state": ["The learned potential PET-MAD, first guess at the structure, which DFT may not use (16 atoms): 12 s on 4 vCPUs (AMD EPYC).", "r²SCAN single point, 5 runs (16 atoms): from 21 s (196 k-points, light settings) to 46 s (196 k-points, spin-polarised, light settings) on 4 vCPUs (Intel Xeon), summing to 2.6 min.", "r²SCAN single point (16 atoms, 1,152 k-points): 68 s on 16 vCPUs (Intel Xeon).", "r²SCAN relaxation, 2 runs (16 atoms): 13 s (196 k-points, 7 steps) and 20 s (245 k-points, 10 steps) on 16 vCPUs.", "r²SCAN relaxation (16 atoms, 75 k-points, 9 steps): 40 s on 4 vCPUs (Intel Xeon).", "r²SCAN single point with band energies (16 atoms, 245 k-points, bands at 95 k-points): 18 s on 16 vCPUs (Intel Xeon).", "Together these used 46 vCPU-minutes."]}}